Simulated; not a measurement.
{"material": "amorphous Fe₆₃Pt₁₅Si₁₂B₁₀", "nominal_atomic_percent": {"B": 10.0, "Fe": 63.0, "Pt": 15.0, "Si": 12.0}, "how_its_cells_were_made": "The learned potential PET-OMat-S 1.0 cooled 4 melts of about 100 atoms (starting temperature 3300 to 3600 K) at 91 to 100 K/ps, with its pressure corrected to DFT's, to 45% of their starting temperature, and then to 300 K in a few ps. VASP, in r²SCAN at one k-point, with collinear spin from a ferromagnetic start, then relaxed each glass's atoms and volume at 0 K. So fast a quench leaves more disorder than a real glass has, and the composition may really crystallise or unmix.", "cell": "Number 2 of 4. One cell's values scatter about the glass's.", "atoms_in_the_cell": {"B": 10, "Fe": 63, "Pt": 15, "Si": 12}, "structure": {"method": "A learned potential's quench, relaxed in r²SCAN by VASP.", "cubic_cell_side_angstrom": 10.624, "positions_angstrom": {"B": [[6.54, 0.76, 3.98], [1.66, 3.59, 1.84], [2.41, 9.28, 10.54], [6.25, 3.1, 6.17], [3.62, 2.77, 7.44], [3.33, 7.86, 7.76], [6.85, 8.87, 1.25], [10.62, 7.36, 5.48], [2.28, 4.31, 9.12], [9.69, 0.69, 10.4]], "Fe": [[6.4, 6.95, 2.04], [6.22, 3.67, 1.68], [2.43, 5.46, 0.3], [2.52, 4.56, 7.06], [3.98, 7.82, 10.36], [10.29, 1.73, 1.48], [7.42, 5.32, 3.36], [1.47, 7.81, 9.5], [1.71, 2.59, 5.78], [0.16, 3.24, 3.46], [7.52, 9.2, 3.14], [6.79, 3.5, 9.5], [5.61, 1.98, 7.89], [5.2, 4.4, 7.62], [9.77, 5.57, 2.82], [3.12, 0.67, 6.98], [7.02, 7.49, 10.41], [7.91, 3.44, 7.34], [7.56, 1.42, 6.09], [4.55, 6.56, 6.46], [2.62, 3.36, 3.72], [9.61, 9.39, 5.01], [2.3, 7.82, 1.45], [8.6, 7.2, 4.52], [0.55, 5.34, 4.94], [4.31, 3.22, 5.5], [3.62, 10.58, 0.81], [4.1, 9.1, 6.21], [6.57, 2.92, 4.07], [10.11, 8.3, 7.19], [5.24, 1.02, 5.63], [10.01, 9.74, 9.12], [8.87, 4.09, 4.81], [7.16, 7.83, 6.62], [3.33, 7.65, 3.86], [1.78, 5.49, 2.71], [10.51, 4.13, 0.96], [1.7, 2.52, 8.21], [7.1, 5.99, 8.41], [7.71, 0.95, 8.95], [2.54, 9.75, 2.95], [3.35, 6.06, 8.71], [9.0, 6.11, 6.82], [8.02, 1.99, 0.56], [6.47, 0.36, 1.85], [4.74, 1.79, 2.92], [8.88, 7.71, 1.67], [4.86, 10.0, 3.88], [7.82, 8.8, 8.71], [8.45, 9.96, 0.59], [1.87, 2.78, 10.54], [0.85, 6.43, 7.59], [3.77, 3.7, 1.48], [4.83, 8.75, 1.89], [0.65, 0.86, 4.19], [2.16, 7.31, 5.95], [6.97, 9.79, 5.31], [5.39, 7.8, 8.38], [1.54, 0.29, 9.34], [4.03, 3.64, 9.46], [3.65, 9.65, 8.81], [0.57, 5.01, 9.48], [1.64, 9.52, 5.21]], "Pt": [[4.87, 5.04, 3.54], [0.27, 0.47, 6.96], [8.63, 1.21, 3.6], [2.11, 1.48, 2.13], [10.03, 2.41, 9.35], [6.73, 5.25, 5.77], [0.57, 9.86, 0.87], [5.37, 1.83, 0.15], [0.51, 7.79, 3.44], [10.46, 4.03, 7.08], [5.91, 9.82, 10.13], [8.03, 5.19, 0.7], [5.85, 7.6, 4.43], [5.34, 5.55, 10.43], [9.49, 7.01, 9.55]], "Si": [[8.57, 3.39, 2.43], [2.99, 5.36, 4.93], [8.63, 10.17, 7.05], [3.07, 0.97, 4.53], [9.82, 9.85, 2.77], [5.93, 10.17, 7.55], [9.86, 2.15, 5.65], [1.7, 9.21, 7.55], [3.59, 1.37, 9.27], [4.1, 6.33, 1.74], [8.96, 4.6, 9.15], [0.33, 6.59, 0.87]]}}, "density": {"method": "The volume that VASP's r²SCAN gave after the learned potential's quench.", "known_error": "Against 31 measured amorphous metals it was 3% high on average, and its root-mean-square error in a change was 9%.", "g_per_cm3": 9.54}}